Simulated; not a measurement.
{"formula": "Ga3VO7", "space_group": "R3m", "property": "surface energy and band edges", "of": {"face": "(1 1 -2 0)", "terminations": ["GaO, with GaO at 0.94 Å beneath it as cut", "O, with GaVO3 at 1.37 Å beneath it as cut"]}, "method": {"name": "r²SCAN on a slab", "program": "dft"}, "notes": ["The cut breaks 12.4 Ga–O (1.86 to 2.03 Å) bonds per nm², for the two new faces together.", "The slab's two sides differ, so its energy and stress are their means, and any pair of numbers is in the order of the terminations.", "The slab is bare and stoichiometric. A learned potential (PET-OMat) chose its cut.", "The remaining notes are on the crystal's structure and ground state.", "In our tests on thirteen oxides of pentavalent V, the gap in r²SCAN was from 13% narrower than the measured one to 30% wider, and more often wider."], "caution": "Some of these results are doubtful; see the notes after them.", "structure": {"cell": {"a": 8.074, "c": 6.941}, "sites": [["Ga", "9b", 0.1253, 0.8747, 0], ["V", "3a", 0, 0, 0.594], ["O", "3a", 0, 0, 0.8521], ["O", "9b", 0.2031, 0.7969, 0.774], ["O", "9b", 0.2201, 0.7799, 0.1869]], "relaxed_in": "r²SCAN", "starting_structure": "a calculated one, made by putting other elements into a structure from the Materials Project or the Crystallography Open Database and relaxing it with the learned potential PET-OMat", "slab": {"atoms": 55, "thickness_A": 20.2, "surface_cell": {"a": 5.2, "b": 6.57, "gamma": 108.8}}}, "values": {"mean_surface_energy_J_per_m2": null, "ionisation_energy_eV": null, "electron_affinity_eV": null}, "ground_state": {"method": "r²SCAN", "program": "dft", "energy_above_hull_meV_per_atom": 22, "magnetic_order": "none"}, "notes_on_the_results": {"notes": ["As cut, the slab has an electric field inside, from a polar cut or from charge that passes between its sides, and it wasn't relaxed. Another termination of this face needn't have one. Such a field tilts a slab's levels, and makes its energy depend on its thickness. So its figures are unreliable, and none is given as a value."], "on_the_method": {"known_error": "None applies, since it gives no value."}}, "run_times": {"this_property": ["The learned potential PET-OMat, first guess at the structure, which DFT may not use (11 atoms): 11 s on 4 vCPUs (Intel Xeon).", "The learned potential PET-OMat, screening and relaxations of candidate slabs, 5 runs (at most 128 atoms): from 1.9 min (1 face) to 8.2 min (13 faces) on 16 vCPUs (AMD EPYC), summing to 19 min.", "r²SCAN single point, 17 runs: from 30 s (55 atoms, 16 k-points, cell with vacuum) to 10 min (99 atoms, 54 k-points, cell with vacuum) on 16 vCPUs (AMD EPYC), summing to 48 min.", "r²SCAN single point, 8 runs: from 9 s (11 atoms, 96 k-points) to 29 s (33 atoms, 6 k-points, cell with vacuum) on 4 vCPUs, summing to 2.5 min.", "r²SCAN relaxation in a fixed cell (33 atoms, 12 k-points, cell with vacuum, 5 steps): 40 s on 4 vCPUs (Intel Xeon 6975P-C).", "r²SCAN relaxation in a fixed cell (55 atoms, 12 k-points, cell with vacuum, 6 steps): 37 s on 16 vCPUs (AMD EPYC).", "r²SCAN single point with band energies (55 atoms, 16 k-points, bands at 29 k-points, cell with vacuum): 58 s on 16 vCPUs (AMD EPYC).", "r²SCAN single point with band energies, 2 runs (11 atoms, bands at 1 k-point): 7 s (54 k-points) and 8 s (4×4×4 k-mesh) on 4 vCPUs (AMD EPYC).", "HSE06 single point with band energies (11 atoms, 54 k-points, bands at 3 k-points): 17 s on 16 vCPUs (AMD EPYC).", "HSE06 single point (33 atoms, 6 k-points, cell with vacuum): 4.6 min on 16 vCPUs (AMD EPYC).", "Together these used 20 vCPU-hours.", "These runs were for 7 cuts of its faces together."]}}